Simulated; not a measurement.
{"formula": "SrZnV(PO4)2", "space_group": "P-1", "property": "Bader charges", "method": {"name": "r²SCAN+U (U = 1 eV on V), with Bader's analysis of the density", "program": "our DFT code", "known_error": "In our tests on over 100 crystals, our DFT code's and VASP's mean charges of an element differed by 0.01 e in the median, and by about 0.3 e at most, in perchlorates, where our DFT code's match a calculation with all the electrons."}, "notes": ["Sites are numbered by element in the order of the structure's list, and are given only where an element's atoms differ by 0.05 e or more.", "A Bader charge is not an oxidation state: in a salt it's usually smaller, and in an alloy it also counts how the atoms share the space.", "Our own script averages the atoms' charges, and gives any maximum of the density on a bond between two like atoms of a non-metal or metalloid to those atoms.", "The remaining notes are on the crystal's structure and ground state.", "In our tests on oxides, the gap in r²SCAN with a U missed measured ones by 0.5 eV on average, and was about as often too wide as too narrow.", "r²SCAN+U can choose the wrong magnetic order, or give one to a crystal that really has none."], "values": {"mean_charges_e": {"Sr": 1.71, "Zn": 1.4, "V": 1.55, "P": 3.87, "O": -1.55}, "charges_of_unlike_sites_e": {"O1": -1.52, "O2": -1.54, "O3": -1.58, "O4": -1.57, "O5": -1.57, "O6": -1.53, "O7": -1.51, "O8": -1.58}, "mean_basin_volumes_Å3": {"Sr": 17.2, "Zn": 9.9, "V": 10.1, "P": 2.8, "O": 14.3}}, "structure": {"cell": {"a": 5.475, "b": 6.855, "c": 9.402, "alpha": 110.79, "beta": 102.19, "gamma": 97.59}, "sites": [["Sr", "2i", 0.2441, 0.2952, 0.0465], ["Zn", "2i", 0.0071, 0.1155, 0.3575], ["V", "2i", 0.3628, 0.6438, 0.4383], ["P", "2i", 0.1588, 0.4813, 0.7023], ["P", "2i", 0.3923, 0.9199, 0.2307], ["O", "2i", 0.0015, 0.2528, 0.5806], ["O", "2i", 0.0437, 0.3768, 0.2998], ["O", "2i", 0.2012, 0.9461, 0.0984], ["O", "2i", 0.2636, 0.4976, 0.8684], ["O", "2i", 0.3276, 0.6944, 0.2279], ["O", "2i", 0.3313, 0.0303, 0.7826], ["O", "2i", 0.363, 0.0821, 0.3899], ["O", "2i", 0.3764, 0.5534, 0.6376]], "relaxed_in": "r²SCAN+U (U = 1 eV on V)", "starting_structure": "a calculated one from the Materials Project"}, "ground_state": {"method": "r²SCAN+U", "program": "our DFT code", "energy_above_hull_meV_per_atom": 25, "magnetic_order": "antiferromagnetic"}, "run_times": {"this_property": ["Our DFT code, r²SCAN+U single point with Bader charges (26 atoms, 140 k-points, spin-polarised): 1.9 min on 16 vCPUs (AMD EPYC)."]}}